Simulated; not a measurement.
{"formula": "YFe2SiC", "space_group": "Cmcm", "property": "magnetic moments under pressure", "method": {"name": "r²SCAN, from cells of slightly less and more volume with the shape and atoms relaxed, at 0 K", "program": "dft", "known_error": "In our tests of r²SCAN on three strongly magnetic metals, the net moment's fall with pressure was within 12% of the measured one in two of them, but three times too small in YFe₂, and in 29 crystals whose d ln m/d ln V was 1 or more, another meta-GGA found no magnetic order in half, and typically differed by a factor of two in the rest."}, "notes": ["The remaining notes are on the crystal's structure and ground state.", "r²SCAN can give a metal moments that are too large, or that the real one lacks, and can choose the wrong order."], "structure": {"cell": {"a": 3.607, "b": 10.672, "c": 7.05}, "sites": [["Y", "4c", 0, 0.4579, 0.25], ["Fe", "8f", 0, 0.1665, 0.0548], ["Si", "4c", 0, 0.7332, 0.25], ["C", "4a", 0, 0, 0]], "relaxed_in": "r²SCAN", "starting_structure": "a calculated one from the Materials Project"}, "values": {"log_moment_slope_with_log_volume": 1.67, "hydrostatic_bulk_modulus_GPa": 141}, "ground_state": {"method": "r²SCAN", "program": "dft", "energy_above_hull_meV_per_atom": 0, "magnetic_order": "antiferromagnetic"}, "notes_on_the_results": {"notes": ["With 2% less and more volume (steps of 0.02 in ln V), and the shape and atoms relaxed, in the same magnetic order, the pressure changes by +2.92 and −2.71 GPa, which is a bulk modulus of 141 GPa. Each 1% of volume changes a by 0.27%, b by 0.39% and c by 0.34%.", "The integral of the spin density's size, which is 0.94 μB per atom, changes by −3.43% when squeezed and by +3.23% when stretched, so d ln m/d ln V is 1.67."]}, "run_times": {"this_property": ["r²SCAN relaxation in a fixed cell, 8 runs (20 atoms, 336 k-points, spin-polarised): from 33 s (2 steps) to 53 s (4 steps) on 16 vCPUs (AMD EPYC), summing to 5.5 min."]}}